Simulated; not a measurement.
{"formula": "Y3Ni4B4N3", "space_group": "I4/mmm", "property": "optical response and colour of a metal", "method": {"name": "r²SCAN", "program": "dft", "known_error": "In our tests on 21 metals, its reflectance near 633 nm missed the measured one by 4 percentage points in the median, but by 19 to 28 in copper, TiN and AuAl₂, and in an earlier test by 38 in VN."}, "notes": ["The spectrum is that of independent particles, without local fields or spin–orbit coupling. The free electrons' damping isn't calculated, but taken as 0.1 eV. The transitions between bands are smeared by 0.1 eV, and their lifetimes, which would smooth peaks and dips, are left out.", "A reflectance is a flat surface's at normal incidence, and the colour is that of its mirror reflection in daylight. They and ε are means over polarisations. The film is free-standing and has that mean ε, and the sunlight is AM1.5G. The sphere is far smaller than the wavelength, and a value for a range is a mean over photon energy.", "The lowest plasmon is taken as the first energy at which ε₁ rises through zero with an ε₂ under 2, or under 5 if that zero is sharp. The strongest peak of energy loss can lie far higher. Over 8 eV ε₁ often grazes zero, so the plasmon can be many eV wide, and another zero could have counted. Its energy hasn't been tested against measurement."], "values": {"unscreened_plasma_energy_of_free_electrons_eV": 4.26, "least_unscreened_plasma_energy_over_polarisations_eV": 3.97, "polarisation_of_plasmon_and_onset": "none, as they are those of the mean ε", "lowest_plasmon_eV": 14.74, "interband_onset_eV": null, "reflectance_percent": {"450 nm": 37, "550 nm": 40, "633 nm": 39, "650 nm": 39}, "permittivity_at_633_nm": {"ε1": 3.8, "ε2": 9.3}, "interband_ε2": {"0.5 eV": 33, "0.75 eV": 11, "1 eV": 11, "1.25 eV": 12, "1.5 eV": 11, "2 eV": 9.3, "3 eV": 9.1, "5 eV": 5.2}, "colour_CIELAB": {"L*": 69, "a*": -2, "b*": 3, "C*": 3}, "sunlight_absorbed_by_an_opaque_piece_percent": 51, "daylight_through_a_10_nm_film_percent": 38, "width_of_hyperbolic_range_eV": 0.0, "absorption_of_a_small_sphere_in_water_um2_per_um3": {"400 to 700 nm": 20, "700 to 1350 nm": 11}, "mean_interband_ε2_from_800_to_2500_nm": 13}, "structure": {"cell": {"a": 3.473, "c": 25.451}, "sites": [["Y", "2a", 0, 0, 0], ["Y", "4e", 0, 0, 0.2999], ["Ni", "8g", 0, 0.5, 0.1021], ["B", "4e", 0, 0, 0.1498], ["B", "4e", 0, 0, 0.4431], ["N", "2b", 0, 0, 0.5], ["N", "4e", 0, 0, 0.2073]], "relaxed_in": "r²SCAN", "starting_structure": "a calculated one from the Open Quantum Materials Database"}, "ground_state": {"method": "r²SCAN", "program": "dft", "energy_above_hull_meV_per_atom": 27, "magnetic_order": "none"}, "notes_on_the_results": {"notes": ["The free electrons' plasma energy is 4.26 eV (4.4 across c and 4.0 along c). The mean ε₁ first rises through zero at 1.69 eV, but with an ε₂ of 9.5 that is too damped to count as a plasmon. The lowest zero that is sharp, or has little loss, is the plasmon at 14.74 eV.", "Up to 8 eV, the mean ε₂ of the transitions between bands has local peaks of 12 at 2.5 eV and 6.3 at 6.5 eV. It is already over 1 at 0.3 eV, the lowest energy that is looked at, so no onset is given. A clear window, in which it stays under 1 just above the plasmon, is looked for only where the plasmon lies under 5 eV.", "Between 0.5 and 5 eV, a small sphere of it in water absorbs with its most prominent peak at 3.92 eV, where its cross-section for each volume is 45 μm² per μm³ and ε is −2.0 + 6.6i for the polarisation that absorbs most. The sphere's plasmon needs ε₁ near −3.5 and a small ε₂.", "From 2.74 eV to 4.23 eV, ε₁ is negative for one polarisation and positive for another, and that is the widest of several such stretches. But to count as hyperbolic it has to be larger in size than ε₂ in both, and no such range is 0.05 eV wide. Within that stretch it comes nearest at 3.33 eV, where ε is 2.8 + 7.5i across c and −4.0 + 11i along c."]}, "run_times": {"this_property": ["r²SCAN single point with independent-particle optics (14 atoms, 400 k-points, 100-point k-mesh for the optics, 154 bands, k·p interpolation between the k-points): 78 s on 4 vCPUs (AMD EPYC)."]}}